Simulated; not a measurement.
{"formula": "La4SnTe2S", "space_group": "Imma", "property": "plasma frequency and Fermi velocity", "method": {"name": "r²SCAN+rVV10", "program": "The DFT code and BoltzTraP2 26.3.1", "known_error": "In our tests on 28 metals, its plasma frequencies missed the measured ones by 13% in the median and were mostly too high, most of all in the magnets Fe and FeSn, at 1.7 and 2.6 times the measured."}, "notes": ["BoltzTraP2 interpolated the bands from 10648 irreducible k-points. The sums over the Fermi surface are at 300 K, without spin–orbit coupling. The plasma frequency is Drude's, unscreened. All electrons are taken to have one mean free path λ, which isn't calculated. Correlations that make electrons heavier are left out."], "values": {"plasma_frequency_eV": 2.87, "rms_fermi_velocity_1e5_m_per_s": 4.71, "resistivity_times_mean_free_path_1e-16_ohm_m2": 29.6, "lowest_plasma_frequency_eV": 2.71, "highest_plasma_frequency_eV": 2.96, "resistivity_times_mean_free_path_along_best_axis_1e-16_ohm_m2": 27.8, "resistivity_times_mean_free_path_along_worst_axis_1e-16_ohm_m2": 32.6}, "structure": {"cell": {"a": 8.943, "b": 9.051, "c": 12.716}, "sites": [["La", "8h", 0, 0.0202, 0.7536], ["La", "8i", 0.2443, 0.25, 0.9905], ["Sn", "4a", 0, 0, 0], ["Te", "4b", 0, 0, 0.5], ["Te", "4c", 0.25, 0.25, 0.25], ["S", "4d", 0.25, 0.25, 0.75]], "relaxed_in": "r²SCAN+rVV10", "starting_structure": "a calculated one from the Alexandria database"}, "ground_state": {"method": "r²SCAN+rVV10", "program": "dft", "energy_above_hull_meV_per_atom": 49, "magnetic_order": "none"}, "notes_on_the_results": {"notes": ["The plasma frequency is 2.96 eV along c, 2.95 along a and 2.71 along b, with a root mean square of 2.87. On their own k-mesh, these sums have 0.46 states per eV and atom at the Fermi level.", "The resistivity times λ is 27.8 × 10⁻¹⁶ Ω m² along a, 28.8 along c and 32.6 along b, with a harmonic mean of 29.6."]}, "run_times": {"this_property": ["r²SCAN+rVV10 single point with band energies, 22 runs (16 atoms, 108 k-points): from 27 s (bands at 30 k-points) to 6.1 min (bands at 1,331 k-points) on 16 vCPUs, summing to 65 min.", "BoltzTraP2, band interpolation and Boltzmann transport, 5 runs (16 atoms, 6 bands): from 3 s (188 irreducible k-points) to 14 s (1,331 irreducible k-points) on 4 vCPUs (AMD EPYC), summing to 28 s.", "BoltzTraP2, band interpolation and Boltzmann transport, 2 runs (16 atoms, 6 bands): 53 s (3,736 irreducible k-points) and 6.5 min (10,648 irreducible k-points) on 32 vCPUs (AMD EPYC).", "Together these used 21 vCPU-hours."]}}